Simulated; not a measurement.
{"formula": "Cs2PuTa3O12", "space_group": "R-3m", "property": "orbital make-up of the electronic states", "method": {"name": "r²SCAN+U (U = 1 eV on Pu), with Löwdin's projections of the states", "program": "dft", "known_error": "We haven't tested it with a U on an f shell, and without a U another choice of orbitals often changes a share by 10 to 60% of itself, and typically moves a centre by 0.1 eV, or by 0.3 for an early metal's d and 0.7 for a metal's p."}, "notes": ["The DFT code projects the states on free atoms' orbitals, made orthogonal by Löwdin's method, and our own script averages over energy, so counts and shares are approximate.", "A shell's centre is the mean energy of the middle 80% of its filled states, over all its element's atoms, and its marks are the means around their 10% and 90% points. Its count includes its share of the bonds, so a formally empty shell has one too.", "What a shell has below the lowest energy that is counted, as in the 2s bands of N, O and F, is left out, so its count can be short.", "Energies are from the valence-band top, and states are counted down to −12 eV, or −17 for Cs 5p. A shell may have gaps between its marks, so its centre is a mean and needn't be a level. Weight in a distant band can pull a mark far out, and the centre too.", "The U lowers the filled states of the shell that it acts on and raises the empty ones, so these figures depend on its size.", "In reality the 5f states of Pu are much changed by spin–orbit coupling and by correlation, which are left out, so their figures are only a rough guide.", "The shares of the highest filled and the lowest empty state are means over any states that are degenerate with them. Those within 0.3 eV can differ, since a flatter band nearby can outweigh that state.", "The rest of the states lies in shells that aren't named, such as most elements' outer s, or in no orbital, as between the atoms. Most metals' empty p shells aren't projected on, so their neighbours' counts and shares take in part of that weight.", "The empty d shell of Cs isn't projected on, so the other atoms' shares take in part of that weight.", "The d shell of Pu is wide enough to take in part of the neighbours' states, so its weight in the filled states can be too high.", "These states are calculated without spin–orbit coupling, which would split Cs 5p and Ta 5d.", "The remaining notes are on the crystal's structure and ground state.", "With spin–orbit coupling a gap in r²SCAN+U is usually too narrow, so it needn't be nearer the real one than the gap without.", "r²SCAN+U can choose the wrong magnetic order, or give one to a crystal that really has none."], "caution": "The crystal's structure or ground state is in some doubt; see the notes after the results.", "values": {"filled_shells": {"Cs 5p": {"electrons_per_atom": 6.0, "centre_eV": -6.36, "lower_mark_eV": -6.5, "upper_mark_eV": -5.7}, "Pu 6d": {"electrons_per_atom": 1.6, "centre_eV": -3.78, "lower_mark_eV": -5.4, "upper_mark_eV": -1.8}, "Pu 5f": {"electrons_per_atom": 4.7, "centre_eV": -2.32, "lower_mark_eV": -3.7, "upper_mark_eV": -1.1}, "Ta 5d": {"electrons_per_atom": 2.3, "centre_eV": -3.47, "lower_mark_eV": -5.0, "upper_mark_eV": -1.5}, "O 2p": {"electrons_per_atom": 4.8, "centre_eV": -2.24, "lower_mark_eV": -4.5, "upper_mark_eV": -0.5}}, "shares_within_0.3_eV_of_the_valence_band_top_percent": {"O 2p": 95, "Pu 5f": 2, "Ta 5d": 1, "the rest": 3}, "shares_within_0.3_eV_of_the_conduction_band_bottom_percent": {"Pu 5f": 74, "O 2p": 21, "Ta 5d": 3, "the rest": 2}, "shares_of_the_highest_filled_state_percent": {"O 2p": 97, "Ta 5d": 1, "the rest": 2}, "shares_of_the_lowest_empty_state_percent": {"Pu 5f": 76, "Ta 5d": 13, "O 2p": 10, "the rest": 1}}, "structure": {"cell": {"a": 7.407, "c": 18.671}, "sites": [["Cs", "6c", 0, 0, 0.3843], ["Pu", "3a", 0, 0, 0], ["Ta", "9d", 0.5, 0, 0.5], ["O", "18h", 0.1244, 0.8756, 0.1852], ["O", "18h", 0.1273, 0.8727, 0.9384]], "relaxed_in": "r²SCAN+U (U = 1 eV on Pu)", "starting_structure": "a calculated one from the Alexandria database"}, "ground_state": {"method": "r²SCAN+U", "program": "dft", "energy_above_hull_meV_per_atom": 36, "magnetic_order": "antiferromagnetic"}, "notes_on_the_results": {"notes": ["The highest energy at which Cs 5p holds most of the states is −6.16 eV, and the next band begins 0.85 eV above that.", "The remaining notes are on the crystal's structure and ground state.", "The ground state's moments on plutonium are the spins alone, without the orbital moments that spin–orbit coupling brings. The real moments on plutonium, and their order, may be quite different, or they may vanish.", "The electrons with a U may settle in several states, and this is the lowest that a search found in this cell.", "The ground state's band edges weren't searched for again with spin–orbit coupling, so its gap with that may be too wide."]}, "run_times": {"this_property": ["r²SCAN+U single point with density of states (36 atoms, 4×4×4 k-mesh, 9×9×9 k-mesh for the density of states, spin-polarised): 4.6 min on 16 vCPUs (Intel Xeon)."]}}